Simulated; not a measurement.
{"formula": "TiNbN2", "space_group": "P4/mmm", "property": "optical response and colour of a metal", "method": {"name": "r²SCAN", "program": "dft", "known_error": "In our tests on 21 metals, its reflectance near 633 nm missed the measured one by 4 percentage points in the median, but by 19 to 28 in copper, TiN and AuAl₂, and in an earlier test by 38 in VN."}, "notes": ["The spectrum is that of independent particles, without local fields or spin–orbit coupling. The free electrons' damping isn't calculated, but taken as 0.1 eV. The transitions between bands are smeared by 0.1 eV, and their lifetimes, which would smooth peaks and dips, are left out.", "A reflectance is a flat surface's at normal incidence, and the colour is that of its mirror reflection in daylight. They and ε are means over polarisations. The film is free-standing and has that mean ε, and the sunlight is AM1.5G. The sphere is far smaller than the wavelength, and a value for a range is a mean over photon energy.", "The lowest plasmon is taken as the first energy at which ε₁ rises through zero with an ε₂ under 2, or under 5 if that zero is sharp. The strongest peak of energy loss can lie far higher."], "caution": "The crystal's structure or ground state is in some doubt; see the notes after the results.", "values": {"unscreened_plasma_energy_of_free_electrons_eV": 9.16, "polarisation_of_plasmon_and_onset": "none, as they are those of the mean ε", "lowest_plasmon_eV": 3.32, "interband_onset_eV": null, "width_of_clear_window_above_plasmon_eV": 0.0, "reflectance_percent": {"450 nm": 70, "550 nm": 86, "633 nm": 91, "650 nm": 92}, "permittivity_at_633_nm": {"ε1": -18, "ε2": 3.6}, "interband_ε2": {"0.5 eV": 31, "0.75 eV": 17, "1 eV": 8.2, "1.25 eV": 6.2, "1.5 eV": 5.4, "2 eV": 2.5, "3 eV": 2.2, "5 eV": 5.8}, "plasmonic_quality_−ε1/ε2_at_633_nm": 4.9, "colour_CIELAB": {"L*": 94, "a*": -2, "b*": 12, "C*": 12}, "sunlight_absorbed_by_an_opaque_piece_percent": 14, "daylight_through_a_10_nm_film_percent": 51, "width_of_hyperbolic_range_eV": 0.0, "absorption_of_a_small_sphere_in_water_um2_per_um3": {"400 to 700 nm": 45, "700 to 1350 nm": 0.98}, "mean_interband_ε2_from_800_to_2500_nm": 12}, "measured": ["Measured on Ti0.5Nb0.5N (alloy, Fm-3m): plasma energy 8.67 eV (film, ellipsometry).", "Measured on Ti0.5Nb0.5N (alloy, Fm-3m): plasma energy 8.57 eV (film, ellipsometry)."], "structure": {"cell": {"a": 3.066, "c": 4.324}, "sites": [["Ti", "1a", 0, 0, 0], ["Nb", "1d", 0.5, 0.5, 0.5], ["N", "1b", 0, 0, 0.5], ["N", "1c", 0.5, 0.5, 0]], "relaxed_in": "r²SCAN", "starting_structure": "an ordered model of a disordered alloy, made by putting other elements into a structure from the Materials Project or the Crystallography Open Database and relaxing it with the learned potential PET-OMat"}, "ground_state": {"method": "r²SCAN", "program": "dft", "energy_above_hull_meV_per_atom": 119, "magnetic_order": "none"}, "notes_on_the_results": {"notes": ["The free electrons' plasma energy is 9.16 eV (9.2 across c and 9.1 along c). With the transitions between bands, the lowest plasmon lies at 3.32 eV, where the mean ε₁ rises through zero and ε₂, with the free electrons' part, is 2.4. With such a loss a zero counts only if its width is under a fifth of its energy, and this one's width is 0.55 eV. By axis, the lowest plasmons are: 3.31 eV across c and 3.36 eV along c.", "Up to 8 eV, the mean ε₂ of the transitions between bands has a local peak of 9.7 at 7.2 eV. It is already over 1 at 0.3 eV, the lowest energy that is looked at, so no onset is given. It is over 1 at the plasmon, so no clear window, in which it would stay under 1, opens there.", "Between 0.5 and 5 eV, a small sphere of it in water absorbs with its most prominent peak at 2.90 eV, where its cross-section for each volume is 124 μm² per μm³ and ε is −3.3 + 2.3i for the polarisation that absorbs most. The sphere's plasmon needs ε₁ near −3.5 and a small ε₂.", "From 7.40 eV to 7.91 eV, ε₁ is negative for one polarisation and positive for another. But to count as hyperbolic it has to be larger in size than ε₂ in both, and no such range is 0.05 eV wide. Within that stretch it comes nearest at 7.72 eV, where ε is −0.35 + 7.6i across c and 1.3 + 7.5i along c.", "The remaining notes are on the crystal's structure and ground state.", "Another structure of this formula, one from the Materials Project in space group R-3m, lies 20 meV per atom below the crystal."]}, "run_times": {"this_property": ["r²SCAN single point with independent-particle optics (4 atoms, 1,372 k-points, 25 empty bands): 3.4 min on 4 vCPUs (AMD EPYC)."]}}